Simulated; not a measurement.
{"formula": "Sr3BN3", "space_group": "P4/mmm", "property": "point defect", "of": {"defect": "interstitial H"}, "method": {"name": "DD-RSH-CAM supercell at one k-point, with the atoms held where r²SCAN left them after a search in PBEsol, and corrected for its size", "program": "VASP 6.6.1, with our DFT code for the band gap and the permittivities, and pydefect 0.10.1 for the correction", "known_error": "Hydrogen's levels were 0.13 eV from measured ones on average in eight semiconductors."}, "notes": ["Charges from +1 to −1 were calculated, in a supercell of 56 atoms whose images lie 10.8 Å apart. There, at one mean-value k-point, away from Γ, VASP relaxed twelve defect structures with PBEsol, and then, with r²SCAN, the best at each charge that the defect held. A relaxation stops, often at its first step in the second functional, once it is predicted to gain under 4 meV more in the first or 8 meV in the second, and that gain is counted. One that runs out of steps may have up to 50 meV left. The size correction (after Kumagai and Oba) uses a static permittivity of 17 to 21 by axis.", "Only its likeliest places were calculated, so a lower one may have been missed. Only the nearest neighbours are listed, so longer bonds may be left out.", "A shallow level's depth isn't the hybrid's own, since the model takes its mass and permittivity from the study in r²SCAN."], "values": {"host_band_gap_eV": 1.8, "stable_charges": [1, 0], "transition_levels": [{"charges": "+1/0", "above_valence_band_eV": 1.78, "below_conduction_band_eV": 0.01, "kind": "shallow donor"}]}, "structure": {"cell": {"a": 3.825, "c": 8.395}, "sites": [["Sr", "1a", 0, 0, 0], ["Sr", "2h", 0.5, 0.5, 0.2858], ["B", "1b", 0, 0, 0.5], ["N", "1c", 0.5, 0.5, 0], ["N", "2g", 0, 0, 0.3392]], "relaxed_in": "r²SCAN", "starting_structure": "a calculated one from the Open Quantum Materials Database"}, "ground_state": {"method": "r²SCAN", "program": "our DFT code", "energy_above_hull_meV_per_atom": 0, "magnetic_order": "none"}, "notes_on_the_results": {"notes": ["VASP then ran DD-RSH-CAM on three of the defect's structures and on the perfect cell, with the atoms held. Those are the states that were stable in r²SCAN or might become so, and the hybrid hasn't tested any other charge. The valence-band top is the perfect cell's highest level, moved by r²SCAN's step from its k-point to the true top, and the gap of 1.8 eV is DD-RSH-CAM's by our DFT code. DD-RSH-CAM's share of exact exchange falls from 100% at short range to 20% at long range, which is the inverse of the crystal's electronic permittivity, and is half way between at 0.4 Å.", "As the Fermi level rises through the gap, the defect's charge goes from +1 to 0. (+1/0) is shallow: no deeper state of its electron was found, and a hydrogen-like model with a calculated band mass of 0.33 free-electron masses binds it by roughly 0.012 eV. No negative state was found to be stable in the gap (though the crossing (+1/−1) lies only 0.11 eV inside the conduction band).", "Counting from the valence-band top, the study from r²SCAN's energies, in HSE06's gap of 1.3 eV, has (+1/0) shallow, about 0.012 eV from the conduction-band bottom by a hydrogen-like model.", "At a charge of +1, it has 1 N at 1.03 Å.", "In DD-RSH-CAM some of the charge is in a band at a charge of 0, so that state is left out.", "These further numbers aren't settled. A state at a charge of 0 isn't counted, since some of the charge is in a band. If it is counted, then by DD-RSH-CAM's own states, at +1, 0 and −1, (+1/0) lies 0.33 eV inside the conduction band. The energy of so spread an electron depends on the cell. At its one k-point, the perfect crystal's lowest empty level lies 0.78 eV above the conduction-band bottom, and the electron gains up to 0.35 eV by exchange with itself.", "The remaining notes are on the crystal's structure and ground state.", "At its size, the gap in r²SCAN is typically 20 to 40% too narrow, by our tests, and can be under half the real one."]}, "run_times": {"this_property": ["Our DFT code, r²SCAN DFPT permittivity and Born charges with their ground state (7 atoms, 192 k-points, 605-point k-mesh for the density and further k-points of its own for the field's response): 17 s on 16 vCPUs (AMD EPYC).", "Our DFT code, RPA@r²SCAN dielectric matrix at one q-point with its ground state (7 atoms, 4 k-points, 1,102 empty bands, 150 eV screening cutoff): 11 s on 16 vCPUs (Intel Xeon).", "Our DFT code, DD-RSH-CAM single point (7 atoms, 128 k-points): 33 s on 16 vCPUs (Intel Xeon).", "Our DFT code, r²SCAN single point (7 atoms, 72 k-points): 6 s on 4 vCPUs (Intel Xeon).", "Our DFT code, HSE06 single point (7 atoms, 128 k-points): 18 s on 16 vCPUs (Intel Xeon).", "Our DFT code, r²SCAN single point with band energies (7 atoms, 144 k-points, bands at 4 k-points): 8 s on 4 vCPUs (Intel Xeon).", "Our DFT code, r²SCAN DFPT Γ-point phonons, permittivity and Born charges with their ground state (7 atoms, 192 k-points, 605-point k-mesh for the density and further k-points of its own for the field's response): 23 s on 16 vCPUs (AMD EPYC).", "pydefect, finite-size charge corrections, 15 runs: 1 to 4 s each on 4 vCPUs, summing to 39 s.", "Its runs, timed or not, include those on the perfect crystal, and the semilocal search for the defect's structures."]}}